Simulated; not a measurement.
{"formula": "C12H8N4O", "space_group": "Fdd2", "property": "band gap", "method": {"name": "HSE06, without phonons or spin–orbit coupling, but for the values that name the coupling", "program": "dft", "known_error": "In our tests on crystals of molecules or rare-gas atoms, HSE06's gap was 2 to 4.6 eV narrower than our G₀W₀'s and 3.8 narrower than one measured band gap, though 0.3 above one edge of absorption."}, "notes": ["HSE06's band edges were sought on its k-mesh, at points where the ground state's bands lie at or near their edges, and where its own levels pointed to a narrower gap. So a place that symmetry doesn't fix is usually taken from those bands, and is only rough.", "Coordinates of k are in the reciprocal axes of the conventional cell."], "values": {"band_gap_eV": 4.51, "gap_type": "indirect", "valence_top_at": "Γ", "conduction_bottom_at": "near k = (0.51, 0, 0)", "least_direct_gap_eV": 4.55, "least_direct_gap_at": "near k = (0.4, 0, 0)", "band_gap_with_spin_orbit_eV": 4.51}, "structure": {"cell": {"a": 12.742, "b": 21.523, "c": 7.574}, "sites": [["C", "16b", 0.017, 0.1723, 0.007], ["C", "16b", 0.0322, 0.1308, 0.869], ["C", "16b", 0.0441, 0.4795, 0.8367], ["C", "16b", 0.0672, 0.2297, 1], ["C", "16b", 0.0968, 0.1481, 0.7299], ["C", "16b", 0.1072, 0.4567, 0.9848], ["H", "16b", -0.0051, 0.0857, 0.8682], ["H", "16b", 0.0323, 0.3393, 0.6187], ["H", "16b", 0.0575, 0.2632, 0.106], ["H", "16b", 0.1111, 0.1163, 0.6216], ["O", "8a", 0, 0, 0.0712], ["N", "16b", 0.0697, 0.4675, 0.6731], ["N", "16b", 0.1213, 0.4973, 0.1169]], "relaxed_in": "r²SCAN+rVV10", "starting_structure": "a measured one from the Crystallography Open Database"}, "ground_state": {"method": "r²SCAN+rVV10", "program": "dft", "energy_above_hull_meV_per_atom": 351, "band_gap_eV": 3.59, "magnetic_order": "none"}, "notes_on_the_results": {"notes": ["At their nearest, the two edges' k-points lie 0.25 Å⁻¹ apart.", "Spin–orbit coupling doesn't change the gap in r²SCAN on this structure, and so is taken not to change HSE06's.", "The remaining notes are on the crystal's structure and ground state.", "Its volume ends 7% smaller than in the measured structure from which it began. The calculation leaves out thermal and zero-point expansion."]}, "run_times": {"this_property": ["HSE06 single point with band energies (50 atoms, 15 k-points, bands at 6 k-points): 38 s on 16 vCPUs (AMD EPYC).", "r²SCAN single point (50 atoms, 3×3×3 k-mesh): 30 s on 4 vCPUs (Intel Xeon).", "r²SCAN single point (50 atoms, 75 k-points): 14 s on 16 vCPUs (AMD EPYC).", "r²SCAN single point with band energies, 2 runs (50 atoms, 3×3×3 k-mesh): 10 s (bands at 13 k-points) and 17 s (bands at 28 k-points) on 16 vCPUs (AMD EPYC).", "r²SCAN+SOC single point with band energies (50 atoms, 3×3×3 k-mesh, with a search for the band edges over many further k-points): 62 s on 16 vCPUs (AMD EPYC).", "Together these used 40 vCPU-minutes.", "Of these, the runs added for a study of the band edges with spin–orbit coupling (methods run: r²SCAN, r²SCAN+SOC) used 29 vCPU-minutes.", "A calculation may also rest on runs that weren't added for it."]}}